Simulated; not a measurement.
{"formula": "Rb2BaHg2Se4", "space_group": "C2/m", "property": "relaxed structure and formation energy", "method": {"name": "r²SCAN+rVV10", "program": "dft"}, "notes": ["A learned potential took the relaxation's first steps, and DFT finished it. No distortion of lower symmetry was looked for, except any that an order of spins or orbitals brings, so the crystal may be unstable against one.", "The values with spin–orbit coupling rest on a further run, with no atom moved. All the others leave it out.", "The hull is built from a list of measured and predicted phases of these elements, in the same method. Most of those were relaxed by a learned potential and then loosely by DFT, which in a few left the potential's cell as it was.", "A label such as Se1 counts that element's sites, in the structure's order.", "Our list of phases has no other structure of this formula, so none was compared.", "Without spin–orbit coupling, a narrow gap in r²SCAN+rVV10 of a compound of Sb, Te, Hg or Tl can be too wide as well as too narrow."], "structure": {"cell": {"a": 17.005, "b": 4.46, "c": 8.26, "beta": 110.19}, "sites": [["Rb", "4i", 0.1278, 0, 0.5555], ["Ba", "2a", 0, 0, 0], ["Hg", "4i", 0.3329, 0, 0.0162], ["Se", "4i", 0.2109, 0, 0.189], ["Se", "4i", 0.4767, 0, 0.2623]], "relaxed_in": "r²SCAN+rVV10", "before_relaxation": {"source": "a calculated one from the Alexandria database", "space_group": "C2/m", "cell": {"a": 17.403, "b": 4.551, "c": 8.418, "beta": 109.66}, "sites": [["Rb", "4i", 0.1271, 0, 0.5579], ["Ba", "2a", 0, 0, 0], ["Hg", "4i", 0.333, 0, 0.0174], ["Se", "4i", 0.2095, 0, 0.184], ["Se", "4i", 0.4756, 0, 0.2592]]}}, "values": {"formation_energy_eV_per_atom": -1.154, "energy_above_hull_meV_per_atom": 15, "cohesive_energy_eV_per_atom": 2.95, "band_gap_eV": 1.13, "gap_is_direct": false, "least_direct_gap_eV": 1.15, "density_g_per_cm3": 5.79, "volume_Å3_per_atom": 32.66, "magnetic_order": "none", "formation_energy_with_spin_orbit_eV_per_atom": -1.16, "band_gap_with_spin_orbit_eV": 1.06, "least_direct_gap_with_spin_orbit_eV": 1.06, "dimensions_of_bonding": 3, "is_polar": false, "nearest_neighbours_Å": {"Hg–Se": 2.58, "Ba–Se": 3.23, "Rb–Se": 3.5}, "neighbours": {"Rb": "7 Se at 3.50 to 3.76 Å", "Ba": "6 Se (4 at 3.23 and 2 at 3.38 Å) [BaSe₆ octahedron]", "Hg": "4 Se (1 at 2.58, 2 at 2.74 and 1 at 2.89 Å) [HgSe₄ tetrahedron, uneven bonds, angles 103 to 118°]", "Se1": "3 Hg (2 at 2.74 and 1 at 2.89 Å), 1 Ba at 3.38 Å and 3 Rb (2 at 3.60 and 1 at 3.76 Å)", "Se2": "1 Hg at 2.58 Å, 2 Ba at 3.23 Å and 4 Rb (2 at 3.50 and 2 at 3.63 Å)"}, "shortest_distances_of_other_pairs_Å": {"Hg–Hg": 3.53, "Ba–Hg": 3.65}, "lowest_mixture_of_other_formulas": [{"formula": "Rb2Hg3Se4", "space_group": "Ibam", "share_of_atoms": 0.5, "formation_energy_eV_per_atom": -0.714, "structure_is_from": "the Materials Project"}, {"formula": "Rb2HgSe2", "space_group": "Pbam", "share_of_atoms": 0.278, "formation_energy_eV_per_atom": -1.003, "structure_is_by_analogy": true}, {"formula": "BaSe", "space_group": "Fm-3m", "share_of_atoms": 0.222, "formation_energy_eV_per_atom": -2.395, "structure_is_from": "the Materials Project"}], "energy_above_that_mixture_meV_per_atom": 15}, "notes_on_the_results": {"notes": ["Through its 6 Se, Ba shares edges with 2 Ba and 4 Hg, and corners with 2 Hg. Through its 4 Se, Hg shares edges with 2 Ba and 2 Hg, and corners with 1 Ba and 2 Hg (Hg–Se–Hg 109°). That count leaves out Rb.", "The formation energy is relative to bcc Rb, bcc Ba, solid Hg and trigonal Se.", "No moments survive from a start with parallel spins.", "The band gap is indirect, from a point near k = (0.83, 0.13, 0) to Γ. The least direct gap lies at Γ. Here k is in the reciprocal axes of the conventional cell."], "on_the_method": {"known_error": "On compounds with a large volume per atom in our tests, it missed measured formation enthalpies by 0.06 eV per atom and volumes by 1.7% on average. Its competing phases and elements may have used any of our builds. Put on one zero, their energies agreed within 0.13 meV per atom in nine of ten, but about one magnetic run in fifty ended in another state."}}, "run_times": {"relaxation_and_ground_state": ["The learned potential PET-MAD, first guess at the structure, which DFT may not use (9 atoms): 9 s on 4 vCPUs (AMD EPYC).", "r²SCAN+rVV10 single point, 3 runs (9 atoms): from 9 s (24 k-points) to 28 s (144 k-points) on 4 vCPUs (Intel Xeon), summing to 56 s.", "r²SCAN+rVV10 relaxation (9 atoms, 36 k-points, 6 steps): 8 s on 16 vCPUs (Intel Xeon).", "r²SCAN+rVV10 single point with band energies (9 atoms, 36 k-points, bands at 86 k-points): 12 s on 16 vCPUs (Intel Xeon).", "r²SCAN+rVV10 single point with band energies (9 atoms, 36 k-points, bands at 37 k-points): 17 s on 4 vCPUs (Intel Xeon).", "r²SCAN+rVV10+SOC single point with band energies (9 atoms, 24 k-points, bands at 11 k-points): 5 s on 16 vCPUs (AMD EPYC).", "Together these used 12 vCPU-minutes."]}}